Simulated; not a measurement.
{"formula": "YZnAl", "space_group": "C2/m", "property": "orbital make-up of the electronic states", "method": {"name": "r²SCAN, with Löwdin's projections of the states", "program": "our DFT code", "known_error": "In our tests on 61 crystals, our DFT code and VASP agreed within 0.05 eV on a centre and 1 point on a share nine times in ten, but another choice of orbitals often changes a share by 10 to 60% of itself, and typically moves a centre by 0.1 eV, or by 0.3 for an early metal's d and 0.7 for a metal's p."}, "notes": ["Our DFT code projects the states on free atoms' orbitals, made orthogonal by Löwdin's method, and our own script averages over energy, so counts and shares are approximate.", "A shell's centre is the mean energy of the middle 80% of its filled states, over all its element's atoms, and its marks are the means around their 10% and 90% points. Its count includes its share of the bonds, so a formally empty shell has one too.", "In our tests against measurement (in arXiv:1505.05245 and arXiv:2007.11150), r²SCAN put the d states of Zn and Cd 1.6 to 3.2 eV too high.", "Energies are from the Fermi level, and states are counted down to −17 eV. A shell may have gaps between its marks, so its centre is a mean and needn't be a level. Weight in a distant band can pull a mark far out, and the centre too.", "Densities of states are of both spins, and are converged to about 5%, except beside narrow peaks and in dips. Those at the Fermi level are averaged over about 0.1 eV, so beside a steep edge they take in its tail.", "The rest of the states lies in shells that aren't named, such as most elements' outer s, or in no orbital, as between the atoms. Most metals' empty p shells aren't projected on, so their neighbours' counts and shares take in part of that weight.", "The d shell of Y is wide enough to take in part of the neighbours' states, so its weight in the filled states and at the Fermi level can be too high."], "caution": "The crystal's structure or ground state is in some doubt; see the notes after the results.", "structure": {"cell": {"a": 10.465, "b": 4.433, "c": 7.186, "beta": 132.65}, "sites": [["Y", "4i", 0.0324, 0, 0.2852], ["Zn", "4i", 0.337, 0, 0.2935], ["Al", "4i", 0.3335, 0, 0.8778]], "relaxed_in": "r²SCAN", "starting_structure": "a calculated one from the Alexandria database"}, "values": {"filled_shells": {"Y 4d": {"electrons_per_atom": 2.4, "centre_eV": -1.95, "lower_mark_eV": -5.6, "upper_mark_eV": -0.2}, "Zn 3d": {"electrons_per_atom": 9.9, "centre_eV": -7.36, "lower_mark_eV": -7.6, "upper_mark_eV": -7.1}, "Al 3p": {"electrons_per_atom": 2.7, "centre_eV": -2.39, "lower_mark_eV": -5.9, "upper_mark_eV": -0.7}}, "states_at_the_fermi_level_per_eV_per_atom": 0.45, "mean_states_per_eV_per_atom_in_ranges_from_the_fermi_level": {"−1.5 to 0 eV": 0.59, "−0.3 to 0 eV": 0.53, "0 to 0.3 eV": 0.4, "0 to 1.5 eV": 0.44}, "shares_at_the_fermi_level_percent": {"Y 4d": 64, "Al 3p": 19, "Zn 3d": 1, "the rest": 15}, "states_at_the_fermi_level_per_eV_per_atom_of_its_element": {"Y 4d": 0.86, "Zn 3d": 0.013, "Al 3p": 0.26}}, "ground_state": {"method": "r²SCAN", "program": "our DFT code", "energy_above_hull_meV_per_atom": 2, "magnetic_order": "ferromagnetic"}, "notes_on_the_results": {"notes": ["Within 1.5 eV of the Fermi level the density of states, per eV and atom and averaged over about 0.1 eV, is highest (0.76) at −1.20 eV. Within 1.5 eV of the Fermi level it is lowest (0.39) at +0.15 eV.", "The remaining notes are on the crystal's structure and ground state.", "DFT often gives a metal weak moments that the real one lacks, so this one's may not be real."]}, "run_times": {"this_property": ["Our DFT code, r²SCAN single point with density of states (6 atoms, 9×9×9 k-mesh, 17×17×17 k-mesh for the density of states, spin-polarised): 1.9 min on 16 vCPUs (Intel Xeon)."]}}